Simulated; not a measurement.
{"formula": "CdZn4Se5", "space_group": "I-4m2", "property": "point defect", "of": {"defect": "interstitial H"}, "method": {"name": "HSE06 supercell at one k-point, with the atoms held where r²SCAN left them after a search in PBEsol, and corrected for its size", "program": "VASP 6.6.1, with our DFT code for the band gap and the permittivities, and pydefect 0.10.1 for the correction", "known_error": "Hydrogen's levels were 0.09 eV from measured ones on average in eight semiconductors."}, "notes": ["Charges from +1 to −1 were calculated, in a supercell of 90 atoms whose images lie 12.2 Å apart. There, at one mean-value k-point, away from Γ, VASP relaxed eleven defect structures with PBEsol, and then, with r²SCAN, the best at each charge that the defect held. A relaxation stops, often at its first step in the second functional, once it is predicted to gain under 4 meV more in the first or 8 meV in the second, and that gain is counted. One that runs out of steps may have up to 50 meV left. The size correction (after Kumagai and Oba) uses a static permittivity of 9.6 to 9.8 by axis.", "Only its likeliest places were calculated, so a lower one may have been missed. Only the nearest neighbours are listed, so longer bonds may be left out.", "The remaining notes are on the crystal's structure and ground state.", "The gap in r²SCAN is typically 20 to 30% too narrow, by our tests."], "caution": "The crystal's structure or ground state is in some doubt; see the notes after the results.", "structure": {"cell": {"a": 4.057, "c": 28.986}, "sites": [["Cd", "2a", 0, 0, 0], ["Zn", "4e", 0, 0, 0.2019], ["Zn", "4e", 0, 0, 0.3944], ["Se", "2c", 0, 0.5, 0.25], ["Se", "4f", 0, 0.5, 0.0578], ["Se", "4f", 0, 0.5, 0.6537]], "relaxed_in": "r²SCAN", "starting_structure": "a calculated one from the Materials Project"}, "values": {"host_band_gap_eV": 2.11, "stable_charges": [1, -1], "transition_levels": [{"charges": "+1/-1", "above_valence_band_eV": 1.73, "below_conduction_band_eV": 0.38}]}, "ground_state": {"method": "r²SCAN", "program": "our DFT code", "energy_above_hull_meV_per_atom": 9, "magnetic_order": "none"}, "notes_on_the_results": {"notes": ["VASP then ran HSE06 on four of the defect's structures and on the perfect cell, with the atoms held. Those are the states that were stable in r²SCAN or might become so, and the hybrid hasn't tested any other charge. The valence-band top is the perfect cell's highest level, moved by r²SCAN's step from its k-point to the true top, and the gap of 2.1 eV is HSE06's by our DFT code.", "As the Fermi level rises through the gap, the defect's charge goes from +1 to −1. (+1/−1) lies 1.73 eV above the valence-band top and 0.38 eV below the conduction-band bottom. It takes more than one electron at once (negative U), and there the charge 0 lies 0.36 eV higher by a hydrogen-like estimate.", "Counting from the valence-band top, the study from r²SCAN's energies, in the same gap, has (+1/−1) at 1.62 eV.", "At a charge of +1, it has 1 Se at 1.49 Å, and one Cd atom has moved 0.7 Å away from it. At a charge of −1, it has 2 Zn at 1.70 to 1.75 Å, and 2 Zn atoms have moved 0.6 to 0.7 Å towards it.", "The remaining notes are on the crystal's structure and ground state.", "Learned potentials relaxed some other structures of this formula and put them higher, and DFT didn't calculate them, so one may still be lower."]}, "run_times": {"this_property": ["Our DFT code, r²SCAN single point (10 atoms, 49 k-points): 10 s on 4 vCPUs (AMD EPYC).", "Our DFT code, HSE06 single point with band energies (10 atoms, 49 k-points, bands at 1 k-point): 58 s on 16 vCPUs (AMD EPYC).", "Our DFT code, r²SCAN single point with band energies (10 atoms, 81 k-points, bands at 4 k-points): 14 s on 4 vCPUs (AMD EPYC).", "Our DFT code, r²SCAN DFPT Γ-point phonons, permittivity and Born charges with their ground state (10 atoms, 81 k-points, 200-point k-mesh for the density and further k-points of its own for the field's response): 99 s on 16 vCPUs (AMD EPYC).", "pydefect, finite-size charge corrections, 16 runs: 2 to 5 s each on 4 vCPUs, summing to 37 s.", "Its runs, timed or not, include those on the perfect crystal, and the semilocal search for the defect's structures."]}}